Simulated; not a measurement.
{"molecule": "ZrHCl3", "what": "The cross section and rate for the ionisation of trichlorohydridozirconium by electrons, with its polarisability, in the gas", "formula": "HCl3Zr", "about": "Each species is calculated as one molecule in vacuum, in its lowest form found. Molecules are chosen to fill series, and some have never been made.", "series": ["The ions of MHCl3, in the gas", "The ions of ZrCl3X, in the gas", "The ions of ZrHX3, in the gas", "The ions of ZrH₄₋ₙClₙ, in the gas", "The ions of ZrHClₙ, in the gas"], "method": {"structure": "The lowest form found of the neutral, a singlet, from starts that the learned potential OrbMol-v2 proposed. It was relaxed in ωB97X-D3(BJ), in PySCF.", "cross_section": "The binary-encounter-Bethe (BEB) model of Kim and Rudd (Phys. Rev. A 50, 3954), a formula with no fitted constant, on the binding and kinetic energies of Hartree–Fock orbitals from PySCF 2.15.1. Those are in def2-TZVP. The level with the largest share (99%) of the orbital that ωB97X-D3(BJ)'s ion lacks is moved to ωB97M-V's vertical ionisation energy, as is any that lies above that, and the others keep Hartree–Fock's energies, which are often too deep. The rates depend strongly on those levels, so they're rougher than the peak. It's the total over all the ions that a collision gives, but leaves out excitation followed by autoionisation. Orbitals of like energies are listed together. Atoms beyond Ne have that basis uncontracted, and SBKJC core potentials, after Huo and Kim (Chem. Phys. Lett. 319, 576). Ionisation from those cores is left out.", "on_G₀W₀'s_levels": "The same sum, on ωB97X-D3(BJ)'s orbitals in that basis, with their binding energies from PySCF's G₀W₀ (density-fitted, by analytic continuation), and with no level moved. Each estimates a band of the photoelectron spectrum, without spin–orbit coupling, though beyond about 20 eV a real band often breaks up into satellites. Levels that DFT puts deeper than 40 eV only keep DFT's energies, and are marked so. A level's make-up is Löwdin's, in the free atoms' orbitals.", "dipole_and_polarisability": "ωB97M-V without its VV10 term, in PySCF, with all electrons in x2c-TZVPPall and diffuse functions. The polarisability is the electronic part alone, from the dipole in small static fields."}, "checks_against_measurements": ["On 1 measured peak cross section of a transition metal's compound, BEB on Hartree–Fock's levels is off by 0.30 Å² (2.0%), but that is too few to judge. BEB on G₀W₀'s levels is off by 9.7%.", "The rates, and the cross sections away from the peak, aren't checked.", "On 23 measured first photoelectron bands of transition metals' compounds (mostly closed shells), G₀W₀ is off by a mean of 0.25 eV (2.6%) and at most 0.7 eV, which passes the limit of 5% that was set beforehand. Their deeper levels aren't checked.", "On 16 measured polarisabilities (of hydrides, halides, three metallocenes and OsO4), ωB97M-V is off by a mean of 0.31 Å³ (3.6%), which passes the limit of 6% that was set beforehand, as do its trends. It had no case like this one, so this counts as unchecked."], "vertical_ionisation_energy_eV": {"ωB97M-V": 11.57, "PBE0-D3(BJ)": 11.22, "r²SCAN-D4": 11.05, "B2GP-PLYP-D3(BJ)": 11.28, "CCSD(T)": 11.4}, "Hartree–Fock_orbitals_[binding_eV,kinetic_eV,electrons]": [[12.6, 19.2, 2, "moved to the ionisation energy"], [12.9, 23.5, 2], [13.3, 22.9, 4], [13.7, 22.3, 6], [14.6, 25.5, 6], [29.6, 16.2, 6], [43.9, 40.5, 6], [71.3, 27.8, 2]], "BEB_cross_section_Å²": {"12 eV": 0.0507, "15 eV": 1.19, "20 eV": 4.69, "30 eV": 8.99, "50 eV": 12.3, "70 eV": 13.0, "100 eV": 12.5, "200 eV": 9.8, "500 eV": 5.67, "1000 eV": 3.42}, "its_peak": {"eV": 72, "Å²": 13.0}, "BEB_rate_coefficient_for_Maxwellian_electrons_m³_per_s": {"kT = 2 eV": {"value": 1.6e-16, "with_the_methods'_highest_and_lowest_ionisation_energies": [1.6e-16, 1.8e-16]}, "kT = 3 eV": {"value": 1.9e-15, "with_the_methods'_highest_and_lowest_ionisation_energies": [1.9e-15, 2e-15]}, "kT = 5 eV": {"value": 1.5e-14, "with_the_methods'_highest_and_lowest_ionisation_energies": [1.5e-14, 1.6e-14]}, "kT = 10 eV": {"value": 8.7e-14, "with_the_methods'_highest_and_lowest_ionisation_energies": [8.7e-14, 8.9e-14]}}, "on_G₀W₀'s_levels": {"G₀W₀_levels_[binding_eV,kinetic_eV,electrons,make-up]": [[11.6, 20.0, 2, "59% H 1s, 23% Zr 4d"], [12.2, 23.9, 2, "100% Cl 3p"], [12.5, 23.3, 4, "97% Cl 3p"], [12.9, 22.8, 6, "87% Cl 3p"], [13.6, 25.7, 6, "81% Cl 3p"], [24.9, 16.2, 6, "90% Cl 3s"], [38.8, 40.4, 6, "97% Zr 4p"], [62.8, 27.9, 2, "98% Zr 4s", "DFT's"]], "BEB_cross_section_Å²": {"12 eV": 0.0474, "15 eV": 1.95, "20 eV": 5.8, "30 eV": 10.5, "50 eV": 14.1, "70 eV": 14.7, "100 eV": 14.0, "200 eV": 10.8, "500 eV": 6.23, "1000 eV": 3.74}, "its_peak": {"eV": 69, "Å²": 14.7}, "BEB_rate_coefficient_for_Maxwellian_electrons_m³_per_s": {"kT = 2 eV": 2.4e-16, "kT = 3 eV": 2.5e-15, "kT = 5 eV": 1.9e-14, "kT = 10 eV": 1e-13}, "agreement": "Its first level, at 11.59 eV, is within 1% of ωB97M-V's vertical ionisation energy. Its peak is 13% above that on Hartree–Fock's levels, and its rate at kT = 3 eV is 35% above theirs."}, "in_ωB97M-V": {"dipole_moment_D": 0.12, "mean_polarisability_Å³": 12.6}, "atoms_in_ωB97X-D3(BJ)_Å": "Zr 0.000 0.000 0.000; H 0.435 -1.766 0.101; Cl 0.136 0.544 -2.245; Cl 1.570 1.097 1.299; Cl -2.150 0.157 0.840", "run_times": ["ωB97X-D3(BJ) relaxations of a neutral species, with its vibrations, and its single points in four functionals and with spin–orbit coupling, and its ions at that structure, its Hartree–Fock orbitals and its dipole in small fields, in PySCF (5 atoms): 329 s on 4 vCPUs (Intel Xeon).", "ωB97X-D3(BJ) single points of a neutral and its cation, with the neutral's Hartree–Fock orbitals and G0W0 levels, in PySCF (5 atoms): 68 s on 4 vCPUs (Intel Xeon)."]}